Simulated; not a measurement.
{"formula": "Ti2Rh3Pt3", "space_group": "Pmmm", "property": "plasma frequency and Fermi velocity", "method": {"name": "r²SCAN", "program": "The DFT code and BoltzTraP2 26.3.1", "known_error": "In our tests on 28 metals, its plasma frequencies missed the measured ones by 13% in the median and were mostly too high, most of all in the magnets Fe and FeSn, at 1.7 and 2.6 times the measured."}, "notes": ["BoltzTraP2 interpolated the bands from 300 irreducible k-points. The sums over the Fermi surface are at 300 K, without spin–orbit coupling. The plasma frequency is Drude's, unscreened. All electrons are taken to have one mean free path λ, which isn't calculated. Correlations that make electrons heavier are left out."], "values": {"plasma_frequency_eV": 4.78, "rms_fermi_velocity_1e5_m_per_s": 4.67, "resistivity_times_mean_free_path_1e-16_ohm_m2": 10.7, "lowest_plasma_frequency_eV": 4.2, "highest_plasma_frequency_eV": 5.16, "resistivity_times_mean_free_path_along_best_axis_1e-16_ohm_m2": 9.31, "resistivity_times_mean_free_path_along_worst_axis_1e-16_ohm_m2": 13.2}, "structure": {"cell": {"a": 3.866, "b": 3.896, "c": 7.664}, "sites": [["Ti", "2q", 0, 0, 0.2446], ["Rh", "1b", 0.5, 0, 0], ["Rh", "1d", 0.5, 0, 0.5], ["Rh", "1e", 0, 0.5, 0], ["Pt", "1g", 0, 0.5, 0.5], ["Pt", "2t", 0.5, 0.5, 0.2481]], "relaxed_in": "r²SCAN", "starting_structure": "a calculated one from the Alexandria database"}, "ground_state": {"method": "r²SCAN", "program": "dft", "energy_above_hull_meV_per_atom": 0, "magnetic_order": "none"}, "notes_on_the_results": {"notes": ["The plasma frequency is 5.16 eV along b, 4.94 along a and 4.20 along c, with a root mean square of 4.78. On their own k-mesh, these sums have 0.58 states per eV and atom at the Fermi level.", "The resistivity times λ is 9.31 × 10⁻¹⁶ Ω m² along b, 10.3 along a and 13.2 along c, with a harmonic mean of 10.7."]}, "run_times": {"this_property": ["r²SCAN single point with band energies (8 atoms, 392 k-points, bands at 125 k-points): 19 s on 4 vCPUs (AMD EPYC).", "r²SCAN single point with band energies, 2 runs (8 atoms, 392 k-points): 9 s (bands at 300 k-points) and 10 s (bands at 320 k-points) on 16 vCPUs (AMD EPYC).", "BoltzTraP2, band interpolation and Boltzmann transport, 2 runs (8 atoms, 7 bands): 10 s (125 irreducible k-points) and 12 s (300 irreducible k-points) on 4 vCPUs (AMD EPYC).", "Together these used 7.8 vCPU-minutes."]}}